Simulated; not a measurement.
{"formula": "MgAlGe", "space_group": "Pnma", "property": "optical response and colour of a metal", "method": {"name": "r²SCAN", "program": "dft", "known_error": "In our tests on 21 metals, its reflectance near 633 nm missed the measured one by 4 percentage points in the median, but by 19 to 28 in copper, TiN and AuAl₂, and in an earlier test by 38 in VN."}, "notes": ["The spectrum is that of independent particles, without local fields or spin–orbit coupling. The free electrons' damping isn't calculated, but taken as 0.1 eV. The transitions between bands are smeared by 0.1 eV, and their lifetimes, which would smooth peaks and dips, are left out.", "A reflectance is a flat surface's at normal incidence, and the colour is that of its mirror reflection in daylight. They and ε are means over polarisations. The film is free-standing and has that mean ε, and the sunlight is AM1.5G. The sphere is far smaller than the wavelength, and a value for a range is a mean over photon energy. The dip is the lowest clear local minimum from 390 to 750 nm, and its place is only rough.", "The lowest plasmon is taken as the first energy at which ε₁ rises through zero with an ε₂ under 2, or under 5 if that zero is sharp. The strongest peak of energy loss can lie far higher. Over 8 eV ε₁ often grazes zero, so the plasmon can be many eV wide, and another zero could have counted. Its energy hasn't been tested against measurement."], "structure": {"cell": {"a": 6.655, "b": 4.029, "c": 8.223}, "sites": [["Mg", "4c", 0.0435, 0.25, 0.1779], ["Al", "4c", 0.1357, 0.25, 0.5694], ["Ge", "4c", 0.251, 0.25, 0.8805]], "relaxed_in": "r²SCAN", "starting_structure": "a calculated one from the Alexandria database"}, "values": {"unscreened_plasma_energy_of_free_electrons_eV": 5.61, "least_unscreened_plasma_energy_over_polarisations_eV": 3.22, "polarisation_of_plasmon_and_onset": "along b", "lowest_plasmon_eV": 15.25, "interband_onset_eV": null, "reflectance_percent": {"450 nm": 65, "550 nm": 59, "633 nm": 56, "650 nm": 57}, "permittivity_at_633_nm": {"ε1": -0.76, "ε2": 23}, "dip_in_reflectance": {"wavelength_nm": 610, "reflectance_percent": 56}, "interband_ε2": {"0.5 eV": 64, "0.75 eV": 66, "1 eV": 50, "1.25 eV": 37, "1.5 eV": 30, "2 eV": 23, "3 eV": 30, "5 eV": 4.9}, "plasmonic_quality_−ε1/ε2_at_633_nm": 0.03, "colour_CIELAB": {"L*": 81, "a*": -1, "b*": -6, "C*": 6}, "sunlight_absorbed_by_an_opaque_piece_percent": 34, "daylight_through_a_10_nm_film_percent": 17, "width_of_hyperbolic_range_eV": 0.0, "absorption_of_a_small_sphere_in_water_um2_per_um3": {"400 to 700 nm": 7.9, "700 to 1350 nm": 4.1}, "mean_interband_ε2_from_800_to_2500_nm": 49}, "ground_state": {"method": "r²SCAN", "program": "dft", "energy_above_hull_meV_per_atom": 110, "magnetic_order": "none"}, "notes_on_the_results": {"notes": ["The free electrons' plasma energy is 5.61 eV (3.2 along a, 6.6 along b and 6.4 along c). The plasmon is given for light polarised along b, where the crystal conducts best. That polarisation's ε₁ first rises through zero at 1.80 eV, but with an ε₂ of 16 that is too damped to count as a plasmon. The lowest zero that is sharp, or has little loss, is the plasmon at 15.25 eV.", "Up to 8 eV, the mean ε₂ of the transitions between bands has a local peak of 33 at 2.8 eV. For light polarised along b, the ε₂ of the transitions between bands is already over 1 at 0.3 eV, the lowest energy that is looked at, so no onset is given. A clear window, in which it stays under 1 just above the plasmon, is looked for only where the plasmon lies under 5 eV.", "At 633 nm, by axis, ε is 12 + 24i along a, 2.9 + 15i along b and −17 + 31i along c. Depending on the polarisation, it reflects 52% along a, 46% along b and 71% along c, a contrast of 26 points by the unrounded values.", "Between 0.5 and 5 eV, a small sphere of it in water absorbs with its most prominent peak at 1.96 eV, where its cross-section for each volume is 8.0 μm² per μm³ and ε is 2.9 + 15i for the polarisation that absorbs most. By 5 eV that cross-section has risen further, to 45. The sphere's plasmon needs ε₁ near −3.5 and a small ε₂.", "From 0.45 eV to 2.92 eV, ε₁ is negative for one polarisation and positive for another. But to count as hyperbolic it has to be larger in size than ε₂ in both, and no such range is 0.05 eV wide. Within that stretch it comes nearest at 2.32 eV, where ε is 11 + 35i along a, 14 + 20i along b and −19 + 27i along c."]}, "run_times": {"this_property": ["r²SCAN single point with independent-particle optics (12 atoms, 280 k-points, 140-point k-mesh for the optics, 121 bands, k·p interpolation between the k-points): 96 s on 4 vCPUs (AMD EPYC)."]}}